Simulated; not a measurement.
{"formula": "Cu8SiS6", "space_group": "Pmn2_1", "property": "orbital make-up of the electronic states", "method": {"name": "r²SCAN, with Löwdin's projections of the states", "program": "our DFT code", "known_error": "In our tests on 61 crystals, our DFT code and VASP agreed within 0.05 eV on a centre and 1 point on a share nine times in ten, but another choice of orbitals often changes a share by 10 to 60% of itself, and typically moves a centre by 0.1 eV, or by 0.3 for an early metal's d and 0.7 for a metal's p."}, "notes": ["Our DFT code projects the states on free atoms' orbitals, made orthogonal by Löwdin's method, and our own script averages over energy, so counts and shares are approximate.", "A shell's centre is the mean energy of the middle 80% of its filled states, over all its element's atoms, and its marks are the means around their 10% and 90% points. Its count includes its share of the bonds, so a formally empty shell has one too.", "Energies are from the valence-band top, and states are counted down to −12 eV, or −17 for Si 3p and S 3p. A shell may have gaps between its marks, so its centre is a mean and needn't be a level. Weight in a distant band can pull a mark far out, and the centre too.", "The shares of the highest filled and the lowest empty state are means over any states that are degenerate with them. Those within 0.3 eV can differ, since a flatter band nearby can outweigh that state.", "The remaining notes are on the crystal's structure and ground state.", "r²SCAN puts Cu's and Ag's filled d levels too high, so such a compound's gap is typically 0.6 to 1.1 eV too narrow, and can close."], "caution": "Some of these results are doubtful; see the notes after them.", "structure": {"cell": {"a": 6.986, "b": 6.867, "c": 9.635}, "sites": [["Cu", "2a", 0, 0.1024, 0], ["Cu", "2a", 0, 0.2361, 0.4496], ["Cu", "4b", 0.2069, 0.0246, 0.2261], ["Cu", "4b", 0.2084, 0.614, 0.8234], ["Cu", "4b", 0.2099, 0.6523, 0.1215], ["Si", "2a", 0, 0.7513, 0.4783], ["S", "2a", 0, 0.2813, 0.2159], ["S", "2a", 0, 0.5067, 0.6147], ["S", "2a", 0, 0.7691, 0.9703], ["S", "2a", 0, 0.9954, 0.6099], ["S", "4b", 0.2463, 0.2541, 0.8596]], "relaxed_in": "r²SCAN", "starting_structure": "a calculated one from the Materials Project"}, "values": {"filled_shells": {"Cu 3d": {"electrons_per_atom": 9.8, "centre_eV": -2.27, "lower_mark_eV": -3.9, "upper_mark_eV": -1.1}, "Si 3p": {"electrons_per_atom": 2.2, "centre_eV": null, "lower_mark_eV": null, "upper_mark_eV": -2.8}, "S 3p": {"electrons_per_atom": 4.9, "centre_eV": -4.72, "lower_mark_eV": -7.1, "upper_mark_eV": -1.0}}, "shares_within_0.3_eV_of_the_valence_band_top_percent": {"Cu 3d": 55, "S 3p": 39, "the rest": 5}, "shares_within_0.3_eV_of_the_conduction_band_bottom_percent": {"Cu 3d": 18, "S 3p": 16, "the rest": 66}, "shares_of_the_highest_filled_state_percent": {"Cu 3d": 52, "S 3p": 44, "Si 3p": 1, "the rest": 4}, "shares_of_the_lowest_empty_state_percent": {"Cu 3d": 19, "S 3p": 9, "the rest": 72}}, "ground_state": {"method": "r²SCAN", "program": "our DFT code", "energy_above_hull_meV_per_atom": 48, "magnetic_order": "none"}, "notes_on_the_results": {"notes": ["Part of Si 3p lies far down, among the s bands, which pull its lower mark down to −14.6 eV, and can pull its centre too, which comes out at −8.42 eV, so neither is given as a value.", "The rest of the states lies in shells that aren't named, such as most elements' outer s, or in no orbital, as between the atoms. At the conduction-band bottom it is so large that the named shells are a poor description. Most metals' empty p shells aren't projected on, so their neighbours' counts and shares take in part of that weight."]}, "run_times": {"this_property": ["Our DFT code, r²SCAN single point with density of states (30 atoms, 48 k-points, 384-point k-mesh for the density of states): 3.0 min on 16 vCPUs (AMD EPYC)."]}}